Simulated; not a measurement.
{"material": "amorphous SiO₂/largely crystalline HfO₂ with an oxide layer of 75% Pa and 25% Eu", "family": "dipole layers between amorphous silica and largely crystalline hafnia", "design": {"dopant": "Pa", "codopant": "Eu", "share": 25}, "added_cations_1e14_per_cm2": {"Eu": 1.81, "Pa": 5.44}, "method": "Learned potentials made this structure. NEP89 quenched the two films, and PET-MAD relaxed them, and then, with every mass set to 25 u, melted the middle of the stack at 5000 K, held it at 3200 K for 4.5 ps, cooled it to 1400 K in 9 ps and then to 100 K, and relaxed it. r²SCAN in VASP at 420 eV (PAW, Γ point, dipole correction) then relaxed it for up to 12 steps, towards 0.12 eV/Å. Atoms tagged 0 stayed where the potentials put them, and those tagged 2 moved as one body. A threshold shift is the vacuum step of a blank, which is the same stack with a layer of HfO₂, less this stack's. The learned potential is poor for open 4f shells, so it melted Y in place of Eu, and only the DFT relaxation tells the two apart. There Eu is trivalent, with its 4f electrons held in the core, so their levels are left out of the gap. Our DFT code has no PAW file of Eu, Gd or Yb with 4f in the core, so VASP calculated these cells. The undoped ones are our DFT code's.", "check_against_measurements": "This method missed its check: for six elements, differences between mean shifts were 0.32 V off, where 0.25 was allowed and predicting no change gives 0.44. That supports a large change's direction, and not its size. The other quantities are unchecked. No measured shift was compared for Eu. No measured shift was compared for Pa.", "limits": "There is no silicon channel, gate metal or fixed charge, and the layer was put at the interface by hand. The potentials have no explicit long-range electrostatics. PET-MAD's energies favour large dipoles more than r²SCAN's do, so it probably exaggerates differences between layers. The slab's free faces can set its gap. The melt's height is fixed by an assumed volume for each oxide, which the added thickness mostly repeats.", "note": "This is one small glass. Its step scatters from glass to glass by 0.6 to 1.2 V, depending on the layer, so only the mean of many is a prediction. A state's shares are of its weight inside VASP's PAW spheres, and another division would give other shares.", "zero_of_the_shifts": "The blank only adds HfO₂ to HfO₂, which should shift nothing, yet its vacuum step lies 0.26 ± 0.05 V from that of the stack with no layer, for an unknown cause. So the zero of these shifts is unsure by about that much, and those from the blank were mostly more negative than the measured ones.", "threshold_shift_of_all_cells_V": {"mean": -0.34, "standard_error": 0.055, "cells": 128, "mean_from_the_stack_with_no_layer": -0.075}, "r2SCAN": {"vacuum_step_hafnia_less_silica_eV": -0.387, "slab_gap_eV": 2.882, "highest_filled_state_shares": {"O": 0.79, "Si": 0.0, "Hf": 0.02, "Pa": 0.18, "Eu": 0.01}, "lowest_empty_state_shares": {"O": 0.03, "Si": 0.0, "Hf": 0.01, "Pa": 0.95, "Eu": 0.0}, "threshold_shift_V": -0.978, "largest_force_left_eV_per_angstrom": 0.264, "dopants": {"Eu": {"effective_coordination_number": 6.06, "oxygen_bond_angstrom": 2.358, "share_of_its_oxygens_on_Si": 0.42, "share_of_its_oxygens_on_Hf": 0.17}, "Pa": {"effective_coordination_number": 5.86, "oxygen_bond_angstrom": 2.205, "share_of_its_oxygens_on_Si": 0.42, "share_of_its_oxygens_on_Hf": 0.45}}, "Si_O_Si_bridges": 41, "oxygens_on_one_Si": 13, "O_O_bonds": 0}, "structure_from_the_learned_potentials": {"cell_angstrom": [10.5, 10.5, 30.0], "elements": "O O O O O Si Si O Si Si Si Si O O O O O O Si O O O Si O Si Si O Si Si O O O O O O Si O O O O Si O O O O Si Si Si O O O Si Si Si O O O O O O O Si O O O Si O O Si Si O O Hf O O O Hf Hf O O O O Hf O O Hf O O Hf O Hf O O O Hf O O O O O Hf Hf O O O O O O O Hf O O O O O O O Hf Hf Hf Hf O O O O O Hf O O Hf Hf O O Hf Hf O O Hf Hf O Hf Hf O O O O O O O Pa O O Eu Pa O O Eu O Pa O O Pa O O O O Pa O O Pa", "tags": "00011101110100101100001110110011101000110001010010101100001001111000111112211211212111211122221112222112222221121112112221112222221211211211122111111111111111111111111111", "positions_angstrom": [[0.65, 7.372, 8.808], [7.923, 1.244, 9.037], [8.606, 9.774, 6.024], [1.928, 3.177, 16.163], [3.455, 9.462, 10.102], [7.309, 7.27, 10.127], [7.054, 9.508, 6.467], [7.138, 5.914, 11.049], [8.18, 2.809, 9.399], [6.168, 4.627, 11.317], [3.577, 5.791, 7.399], [4.453, 8.454, 11.003], [9.646, 9.429, 8.332], [1.666, 3.479, 5.472], [8.823, 7.932, 10.318], [0.365, 2.667, 7.57], [9.033, 7.264, 15.074], [3.749, 7.047, 10.685], [6.63, 6.561, 7.202], [2.725, 1.775, 7.094], [2.504, 6.864, 6.8], [7.392, 6.573, 8.647], [1.392, 0.828, 12.853], [2.224, 0.806, 11.47], [7.822, 1.45, 16.455], [6.426, 0.661, 8.775], [5.769, 0.704, 10.252], [9.204, 2.282, 12.019], [10.016, 9.482, 6.764], [9.395, 3.806, 5.7], [10.376, 1.266, 12.439], [7.398, 1.727, 14.87], [6.031, 8.246, 10.414], [0.58, 0.2, 6.581], [7.867, 1.333, 11.906], [1.262, 1.297, 7.584], [8.175, 3.65, 8.012], [7.003, 2.709, 5.773], [9.382, 2.898, 10.458], [4.668, 4.674, 10.728], [0.353, 3.848, 6.424], [1.536, 0.612, 9.012], [5.041, 6.431, 7.491], [8.069, 8.976, 13.249], [3.737, 4.37, 6.653], [2.205, 3.31, 14.58], [5.783, 1.675, 6.082], [3.136, 2.977, 6.088], [10.396, 6.278, 12.743], [4.432, 2.27, 5.355], [9.008, 3.525, 12.995], [7.929, 3.869, 6.426], [3.298, 5.552, 10.413], [2.034, 10.236, 10.281], [6.676, 9.743, 8.04], [6.801, 7.912, 6.297], [5.627, 1.62, 7.717], [6.175, 0.134, 5.641], [6.368, 4.349, 12.869], [0.434, 5.36, 7.04], [0.163, 8.031, 6.347], [10.174, 8.466, 9.534], [0.699, 9.232, 10.574], [6.782, 3.197, 10.465], [3.749, 3.688, 14.232], [0.928, 6.899, 7.253], [2.892, 5.455, 8.831], [7.207, 5.324, 6.315], [6.36, 1.639, 11.453], [1.41, 5.653, 12.734], [2.017, 5.1, 11.292], [1.19, 7.807, 15.189], [6.829, 2.747, 19.211], [1.534, 0.144, 22.632], [10.279, 8.25, 24.642], [4.51, 4.363, 16.814], [4.615, 10.35, 17.098], [3.282, 1.561, 23.115], [10.37, 8.622, 17.558], [10.318, 1.471, 21.004], [6.783, 0.191, 24.587], [10.235, 4.105, 20.786], [10.28, 6.81, 23.118], [1.906, 8.885, 19.759], [3.91, 6.948, 15.853], [8.588, 5.364, 20.434], [5.03, 7.924, 22.828], [3.316, 0.932, 20.911], [1.489, 0.152, 20.399], [2.722, 9.764, 16.262], [5.031, 9.397, 24.217], [8.542, 5.396, 22.632], [3.281, 0.192, 24.588], [8.528, 7.922, 22.83], [10.179, 2.692, 19.287], [4.789, 3.598, 19.496], [1.663, 3.52, 19.208], [6.777, 8.25, 24.645], [5.031, 2.676, 22.825], [6.782, 5.44, 24.587], [5.031, 4.147, 24.215], [1.445, 5.201, 20.394], [8.611, 7.029, 19.145], [10.284, 5.441, 24.592], [3.281, 5.442, 24.59], [3.282, 8.252, 24.643], [8.542, 0.144, 22.632], [1.533, 5.394, 22.633], [10.283, 0.19, 24.59], [6.687, 7.806, 19.056], [7.125, 10.487, 16.766], [8.532, 2.673, 22.83], [3.274, 6.025, 20.859], [10.052, 9.45, 20.59], [10.4, 6.6, 21.021], [1.53, 7.922, 22.831], [1.485, 9.829, 13.443], [5.588, 6.115, 16.39], [3.28, 6.812, 23.117], [6.779, 6.811, 23.118], [1.532, 9.397, 24.217], [8.465, 1.476, 19.175], [5.45, 1.206, 18.737], [8.654, 4.019, 18.869], [5.036, 0.148, 22.632], [10.283, 3.0, 24.639], [8.532, 9.396, 24.217], [6.78, 3.001, 24.641], [1.534, 2.673, 22.828], [1.534, 4.146, 24.217], [8.496, 0.141, 20.61], [3.284, 3.0, 24.642], [6.708, 6.693, 20.935], [0.161, 7.938, 19.427], [6.78, 1.563, 23.116], [3.038, 0.917, 18.104], [9.439, 1.494, 16.695], [8.535, 4.146, 24.216], [5.138, 0.093, 20.34], [6.684, 1.393, 21.0], [5.156, 5.307, 20.463], [10.283, 1.56, 23.116], [5.032, 5.397, 22.631], [0.61, 0.86, 18.665], [0.976, 6.187, 18.677], [4.586, 1.652, 16.1], [1.328, 4.419, 13.796], [6.779, 4.647, 15.472], [6.793, 7.721, 17.024], [3.204, 8.359, 14.466], [4.966, 9.164, 18.818], [6.385, 6.928, 14.581], [0.141, 6.545, 16.514], [5.633, 2.888, 14.636], [5.099, 9.479, 15.289], [7.014, 2.641, 17.21], [10.234, 8.431, 13.488], [1.921, 1.809, 14.003], [8.413, 5.304, 14.129], [5.528, 6.191, 18.645], [9.617, 4.825, 15.604], [3.48, 2.878, 17.768], [6.966, 9.394, 20.354], [4.428, 8.821, 12.552], [2.467, 6.802, 13.15], [9.799, 9.897, 15.162], [7.262, 8.817, 15.065], [5.343, 1.86, 12.615], [6.922, 4.188, 20.7], [0.568, 10.468, 16.572]]}, "structure_after_r2SCAN": {"cell_angstrom": [10.5, 10.5, 30.0], "elements": "O O O O O Si Si O Si Si Si Si O O O O O O Si O O O Si O Si Si O Si Si O O O O O O Si O O O O Si O O O O Si Si Si O O O Si Si Si O O O O O O O Si O O O Si O O Si Si O O Hf O O O Hf Hf O O O O Hf O O Hf O O Hf O Hf O O O Hf O O O O O Hf Hf O O O O O O O Hf O O O O O O O Hf Hf Hf Hf O O O O O Hf O O Hf Hf O O Hf Hf O O Hf Hf O Hf Hf O O O O O O O Pa O O Eu Pa O O Eu O Pa O O Pa O O O O Pa O O Pa", "tags": "00011101110100101100001110110011101000110001010010101100001001111000111112211211212111211122221112222112222221121112112221112222221211211211122111111111111111111111111111", "positions_angstrom": [[0.65, 7.372, 8.808], [7.923, 1.244, 9.037], [8.606, 9.774, 6.024], [2.071, 3.63, 15.95], [3.439, 9.43, 9.996], [7.329, 7.296, 10.114], [7.054, 9.508, 6.467], [7.117, 5.954, 11.039], [8.195, 2.805, 9.381], [6.208, 4.613, 11.272], [3.577, 5.791, 7.399], [4.512, 8.498, 10.887], [9.646, 9.429, 8.332], [1.666, 3.479, 5.472], [8.842, 7.931, 10.302], [0.365, 2.667, 7.57], [9.213, 7.265, 14.799], [3.938, 7.024, 10.623], [6.63, 6.561, 7.202], [2.725, 1.775, 7.094], [2.504, 6.864, 6.8], [7.392, 6.573, 8.647], [1.438, 1.155, 12.831], [2.286, 0.737, 11.502], [7.994, 1.431, 16.206], [6.426, 0.661, 8.775], [5.759, 0.714, 10.246], [9.25, 2.33, 11.934], [10.016, 9.482, 6.764], [9.395, 3.806, 5.7], [10.391, 1.252, 12.312], [7.513, 1.699, 14.64], [6.092, 8.329, 10.34], [0.58, 0.2, 6.581], [7.911, 1.383, 11.815], [1.262, 1.297, 7.584], [8.175, 3.65, 8.012], [7.003, 2.709, 5.773], [9.448, 2.906, 10.365], [4.705, 4.622, 10.679], [0.353, 3.848, 6.424], [1.536, 0.612, 9.012], [5.041, 6.431, 7.491], [8.109, 9.004, 13.032], [3.737, 4.37, 6.653], [2.39, 3.807, 14.376], [5.783, 1.675, 6.082], [3.136, 2.977, 6.088], [10.31, 6.358, 12.46], [4.432, 2.27, 5.355], [9.145, 3.615, 12.846], [7.929, 3.869, 6.426], [3.387, 5.558, 10.384], [2.046, 10.232, 10.27], [6.676, 9.743, 8.04], [6.801, 7.912, 6.297], [5.627, 1.62, 7.717], [6.175, 0.134, 5.641], [6.481, 4.297, 12.8], [0.434, 5.36, 7.04], [0.163, 8.031, 6.347], [10.179, 8.471, 9.531], [0.69, 9.252, 10.59], [6.812, 3.213, 10.407], [3.957, 3.916, 14.005], [0.928, 6.899, 7.253], [2.892, 5.455, 8.831], [7.207, 5.324, 6.315], [6.378, 1.633, 11.446], [1.395, 6.05, 12.539], [2.128, 5.203, 11.331], [1.281, 8.087, 14.993], [6.838, 2.684, 18.925], [1.551, 0.032, 22.284], [10.295, 8.138, 24.294], [4.731, 4.253, 16.529], [4.631, 10.358, 16.911], [3.298, 1.449, 22.768], [10.469, 8.484, 17.255], [10.335, 1.367, 20.652], [6.8, 0.079, 24.239], [10.23, 3.984, 20.392], [10.296, 6.698, 22.771], [1.921, 8.78, 19.443], [3.956, 6.853, 15.4], [8.61, 5.253, 20.094], [5.047, 7.812, 22.481], [3.339, 0.829, 20.597], [1.516, 0.044, 20.066], [2.861, 9.669, 16.146], [5.048, 9.285, 23.869], [8.558, 5.284, 22.285], [3.297, 0.08, 24.241], [8.544, 7.81, 22.483], [10.163, 2.567, 18.882], [4.775, 3.578, 19.184], [1.672, 3.39, 18.882], [6.794, 8.138, 24.297], [5.047, 2.564, 22.477], [6.799, 5.328, 24.24], [5.048, 4.035, 23.868], [1.448, 5.066, 20.088], [8.63, 6.952, 18.883], [10.3, 5.329, 24.244], [3.298, 5.33, 24.242], [3.298, 8.14, 24.295], [8.558, 0.032, 22.285], [1.55, 5.282, 22.285], [10.3, 0.078, 24.242], [6.729, 7.741, 18.79], [7.34, 10.45, 16.56], [8.548, 2.561, 22.482], [3.27, 5.926, 20.54], [10.065, 9.333, 20.235], [10.433, 6.467, 20.686], [1.547, 7.81, 22.484], [1.559, 10.382, 13.837], [5.636, 6.096, 16.125], [3.296, 6.7, 22.77], [6.795, 6.699, 22.771], [1.548, 9.285, 23.87], [8.448, 1.405, 18.86], [5.395, 1.196, 18.459], [8.628, 3.918, 18.541], [5.052, 0.036, 22.284], [10.299, 2.888, 24.292], [8.548, 9.284, 23.87], [6.796, 2.889, 24.294], [1.55, 2.561, 22.481], [1.55, 4.034, 23.87], [8.556, 0.056, 20.283], [3.3, 2.888, 24.294], [6.694, 6.63, 20.612], [0.186, 7.806, 19.111], [6.797, 1.451, 22.769], [2.977, 0.922, 17.824], [9.604, 1.581, 16.494], [8.551, 4.034, 23.869], [5.18, 0.036, 20.066], [6.71, 1.328, 20.671], [5.157, 5.272, 20.14], [10.299, 1.448, 22.768], [5.049, 5.285, 22.283], [0.575, 0.688, 18.352], [1.05, 6.068, 18.374], [4.517, 1.648, 15.864], [1.629, 5.201, 13.934], [6.914, 4.688, 15.322], [6.858, 7.675, 16.784], [3.321, 8.541, 14.303], [4.997, 9.143, 18.552], [6.589, 6.929, 14.348], [0.513, 6.324, 16.093], [5.748, 2.936, 14.631], [5.192, 9.419, 15.167], [7.019, 2.553, 16.906], [10.346, 8.655, 13.2], [1.823, 2.543, 13.519], [8.44, 5.427, 13.905], [5.497, 6.18, 18.327], [9.654, 4.795, 15.33], [3.483, 2.88, 17.541], [7.011, 9.342, 20.03], [4.468, 8.939, 12.418], [2.111, 7.494, 12.657], [9.635, 9.862, 15.049], [7.445, 8.831, 14.913], [5.383, 1.871, 12.618], [6.913, 4.137, 20.361], [0.642, 10.277, 16.324]]}, "run_times": ["melt and quench of 2 cells with the learned potential PET-MAD, 64 runs (170 atoms): 2,748 to 5,863 s each on 4 vCPUs (AMD EPYC, Intel Xeon).", "r²SCAN relaxation in VASP, 128 runs (170 atoms): 1,240 to 6,112 s each on 16 vCPUs (AMD EPYC, Intel Xeon).", "HSE06 single point in VASP, 4 runs (170 atoms): 1,778 to 3,280 s each on 16 vCPUs (AMD EPYC)."]}